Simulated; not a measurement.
{"material": "Cu(111) on W₂C(101) (ζ-Fe₂N structure)", "family": "metal films on conducting carbides and nitrides", "design": {"metal": "Cu(111)", "substrate": "W2C(101)"}, "interface": "Cu(111) on W₂C(101) (ζ-Fe₂N structure)", "metal_structure": "fcc", "model": "A clean film on a clean face, at 0 K. It is strained to a common cell with at least six of its atoms to a layer, and never to a smaller one or a multiple of that, even where the two lattices match, so it usually meets the face at many different sites. The work of adhesion is the work to part them, or twice the metal's surface energy if that is less. The contact angle follows from it by the Young–Dupré equation.", "method": "r²SCAN+rVV10 with PAW at 450 eV, in the DFT code. The learned potential PET-MAD searched for the face's reconstruction and the film's placing, and DFT relaxed the lowest that it found, with the ceramic's lower half held and the film's outer layers rigid. There is no dipole correction. The metal's surface energy is for the film's own strain, by r²SCAN+rVV10, with its own PAW datasets and a smooth cutoff centred on 450 eV. The crystal was strained in the plane as the film is, and its planes' spacing was relaxed. A slab of eight such planes, with one cell in the plane and so no room to reconstruct, was relaxed, and counted from that crystal. With no strain that method gives 1.87 J/m², against 1.85 at 450 eV in the DFT code. Each material's crystal, the ceramic's surface energy and an insulator's band edges were calculated once beforehand, and aren't among this design's timed runs. The crystals and edges are from the DFT code, and a surface energy whose method isn't given above is from the DFT code.", "check_against_measurements": {"summary": "The work of adhesion was compared with published wetting, mostly read at second hand (Samsonov 1980, Xiao 1996, Nicholas 1998, Frage 2002, and others). Nearly all is of liquid drops, whose works were divided by 0.78, the median ratio of the liquids' measured tensions to the calculated surface energies. Only six pairs on these crystals were scored, too few for a verdict. Changes between Ag, Cu, Co and Ni on TiN were 0.89 J/m² off, against 1.68 for predicting none. The one change of substrate was 2.7 J/m² off, against a single doubtful angle for Co on ZrN, so the least change is supported only for a change of metal. On TiN and TiC, Ag, Cu, Co and Sn came out 0.5 to 1.2 J/m² too high. Pairs that reacted in the laboratory or were disputed were left out, though some are allowed here, such as Co on TiC. The angle was not scored, and the height is unchecked. Those six are all on the rock salt structure. Two that were found later, Cu on Mo₂C and Ag on Ti₂SnC, were missed by 0.1 and 0.2 J/m². The second was calculated to wet fully, so its value is just twice silver's surface energy. The other structures are unchecked, as are films of Sb, Bi and compounds.", "properties": {"work of adhesion": {"bar": "missed, with an error in a change of 1.30 J/m² where at most 0.45 was allowed, on 4 independent changes where 8 were needed", "least_change_taken_as_resolved": "1.5 J/m²"}}}, "caution": "Some of these results are doubtful; see the notes after them.", "work_of_adhesion_J_per_m2": 3.44, "work_to_part_J_per_m2": 3.44, "work_to_part_before_sides_relax_J_per_m2": 3.95, "work_to_part_by_PET_MAD_J_per_m2": 2.81, "given_back_as_sides_relax_J_per_m2": {"film": 0.34, "ceramic": 0.17}, "contact_angle_degrees": 28, "metal_surface_energy_J_per_m2": 1.83, "ceramic_surface_energy_mean_of_both_faces_J_per_m2": 3.32, "first_layer_above_highest_ceramic_atom_angstrom": 1.76, "first_layer_to_nearest_ceramic_atom": {"Cu–W": {"least_angstrom": 2.48, "mean_angstrom": 2.63, "film_atoms": 14, "film_atoms_near_the_least": 14, "near_means_within_angstrom": 0.35}, "Cu–C": {"least_angstrom": 1.99, "mean_angstrom": 2.65, "film_atoms": 14, "film_atoms_near_the_least": 6, "near_means_within_angstrom": 0.35}}, "in_the_top_angstrom_of_a_cell_of_the_bare_face": "2 C and 4 W", "area_angstrom2": 85.1, "film_principal_strains": [0.0527, 0.0512], "angle_as_laid_between_film_shortest_in_plane_bond_and_face_shortest_repeat_degrees": 10.9, "k_mesh": [4, 2, 1], "crystals": ["W₂C is indexed in Pbcn, with a = 4.710 Å, b = 6.064 Å, c = 5.195 Å, as DFT relaxed it. It started from the Materials Project's entry mp-2034, which PET-MAD relaxed first."], "structure_relaxed_by_PET_MAD": {"cell_angstrom": [[-7.013, 0.0, 0.0], [0.0, -12.129, 0.0], [0.0, 0.0, 28.093]], "elements": ["W", "W", "W", "W", "C", "C", "C", "C", "W", "W", "W", "W", "W", "W", "W", "W", "C", "C", "C", "C", "W", "W", "W", "W", "W", "W", "W", "W", "C", "C", "C", "C", "W", "W", "W", "W", "W", "W", "W", "W", "C", "C", "C", "C", "W", "W", "W", "W", "W", "W", "W", "W", "C", "C", "C", "C", "W", "W", "W", "W", "W", "W", "W", "W", "C", "C", "C", "C", "W", "W", "W", "W", "Cu", "Cu", "Cu", "Cu", "Cu", "Cu", "Cu", "Cu", "Cu", "Cu", "Cu", "Cu", "Cu", "Cu", "Cu", "Cu", "Cu", "Cu", "Cu", "Cu", "Cu", "Cu", "Cu", "Cu", "Cu", "Cu", "Cu", "Cu", "Cu", "Cu", "Cu", "Cu", "Cu", "Cu", "Cu", "Cu", "Cu", "Cu", "Cu", "Cu", "Cu", "Cu", "Cu", "Cu", "Cu", "Cu", "Cu", "Cu", "Cu", "Cu", "Cu", "Cu", "Cu", "Cu", "Cu", "Cu"], "positions_angstrom": [[-6.372, -3.797, 5.741], [-6.372, -9.861, 5.741], [-6.339, -0.765, 5.764], [-6.339, -6.83, 5.764], [-1.356, -0.767, 5.712], [-1.356, -6.831, 5.712], [-4.879, -2.286, 5.5], [-4.879, -8.351, 5.5], [-3.344, -0.906, 6.175], [-3.344, -6.97, 6.175], [-3.362, -3.673, 6.168], [-3.362, -9.738, 6.168], [-1.201, -2.298, 7.194], [-1.201, -8.362, 7.194], [-1.197, -5.322, 7.227], [-1.197, -11.386, 7.227], [-3.292, -5.315, 7.456], [-3.292, -11.38, 7.456], [-1.377, -3.821, 5.686], [-1.377, -9.886, 5.686], [-5.376, -5.303, 7.699], [-5.376, -11.367, 7.699], [-5.358, -2.315, 7.8], [-5.358, -8.379, 7.8], [-3.115, -3.803, 8.934], [-3.115, -9.867, 8.934], [-3.112, -0.756, 8.939], [-3.112, -6.82, 8.939], [-1.658, -2.296, 9.224], [-1.658, -8.361, 9.224], [-5.175, -0.734, 9.216], [-5.175, -6.798, 9.216], [-0.227, -0.745, 9.477], [-0.227, -6.809, 9.477], [-0.185, -3.777, 9.523], [-0.185, -9.842, 9.523], [-5.055, -2.31, 10.653], [-5.061, -8.371, 10.659], [-4.993, -5.338, 10.728], [-4.995, -11.403, 10.728], [-0.088, -5.318, 10.95], [-0.087, -11.388, 10.951], [-3.595, -3.776, 11.025], [-3.604, -9.842, 11.035], [-2.183, -5.319, 11.26], [-2.18, -11.377, 11.257], [-2.119, -2.293, 11.278], [-2.133, -8.353, 11.279], [-7.003, -3.787, 12.404], [-7.005, -9.863, 12.417], [-6.93, -0.73, 12.464], [-6.964, -6.797, 12.447], [-2.007, -0.756, 12.739], [-2.024, -6.828, 12.776], [-5.52, -2.29, 12.692], [-5.534, -8.36, 12.7], [-4.1, -0.723, 12.94], [-4.107, -6.807, 12.944], [-4.005, -3.724, 13.12], [-4.04, -9.816, 13.117], [-1.802, -2.356, 14.076], [-1.852, -8.494, 14.072], [-1.925, -5.234, 14.137], [-1.91, -11.33, 14.147], [-0.451, -3.864, 14.719], [-0.43, -9.929, 14.729], [-3.927, -5.34, 14.504], [-3.922, -11.443, 14.542], [-5.944, -5.354, 14.574], [-5.948, -11.428, 14.565], [-6.054, -2.345, 14.668], [-6.169, -8.261, 14.639], [-5.919, -6.818, 16.725], [-10.542, -5.876, 16.405], [-7.907, -5.172, 16.574], [-6.323, -9.668, 16.699], [-3.875, -8.469, 16.17], [-8.437, -7.513, 16.456], [-7.399, -12.459, 16.401], [-4.14, -11.003, 16.502], [-8.806, -10.048, 16.512], [-7.952, -14.877, 16.588], [-5.103, -13.381, 16.692], [-9.709, -13.038, 16.303], [-5.624, -16.142, 16.786], [-10.522, -15.376, 15.944], [-7.484, -6.471, 18.603], [-4.917, -5.571, 18.573], [-9.518, -4.656, 18.42], [-7.925, -9.006, 18.552], [-5.398, -8.28, 18.552], [-9.983, -7.295, 18.44], [-8.484, -11.606, 18.472], [-5.913, -10.989, 18.554], [-10.412, -9.86, 18.51], [-9.056, -14.187, 18.554], [-6.597, -13.491, 18.558], [-3.88, -12.465, 18.57], [-7.078, -16.018, 18.639], [-4.422, -15.029, 18.528], [-8.968, -6.168, 20.537], [-6.464, -5.301, 20.537], [-3.959, -4.435, 20.537], [-9.469, -8.766, 20.537], [-6.965, -7.9, 20.537], [-4.46, -7.034, 20.537], [-9.97, -11.366, 20.537], [-7.466, -10.499, 20.537], [-4.961, -9.633, 20.537], [-10.471, -13.965, 20.537], [-7.966, -13.098, 20.537], [-5.462, -12.232, 20.537], [-8.467, -15.697, 20.537], [-5.963, -14.831, 20.537], [-5.963, -6.745, 22.593], [-10.471, -5.879, 22.593], [-7.966, -5.012, 22.593], [-6.464, -9.344, 22.593], [-3.959, -8.478, 22.593], [-8.467, -7.611, 22.593], [-6.965, -11.943, 22.593], [-4.46, -11.077, 22.593], [-8.968, -10.21, 22.593], [-7.466, -14.542, 22.593], [-4.961, -13.676, 22.593], [-9.469, -12.81, 22.593], [-5.462, -16.275, 22.593], [-9.97, -15.408, 22.593]]}, "structure_relaxed_by_DFT": {"cell_angstrom": [[-7.013, 0.0, 0.0], [0.0, -12.129, 0.0], [0.0, 0.0, 28.093]], "elements": ["W", "W", "W", "W", "C", "C", "C", "C", "W", "W", "W", "W", "W", "W", "W", "W", "C", "C", "C", "C", "W", "W", "W", "W", "W", "W", "W", "W", "C", "C", "C", "C", "W", "W", "W", "W", "W", "W", "W", "W", "C", "C", "C", "C", "W", "W", "W", "W", "W", "W", "W", "W", "C", "C", "C", "C", "W", "W", "W", "W", "W", "W", "W", "W", "C", "C", "C", "C", "W", "W", "W", "W", "Cu", "Cu", "Cu", "Cu", "Cu", "Cu", "Cu", "Cu", "Cu", "Cu", "Cu", "Cu", "Cu", "Cu", "Cu", "Cu", "Cu", "Cu", "Cu", "Cu", "Cu", "Cu", "Cu", "Cu", "Cu", "Cu", "Cu", "Cu", "Cu", "Cu", "Cu", "Cu", "Cu", "Cu", "Cu", "Cu", "Cu", "Cu", "Cu", "Cu", "Cu", "Cu", "Cu", "Cu", "Cu", "Cu", "Cu", "Cu", "Cu", "Cu", "Cu", "Cu", "Cu", "Cu", "Cu", "Cu"], "positions_angstrom": [[-6.372, -3.797, 5.741], [-6.372, -9.861, 5.741], [-6.339, -0.765, 5.764], [-6.339, -6.83, 5.764], [-1.356, -0.767, 5.712], [-1.356, -6.831, 5.712], [-4.879, -2.286, 5.5], [-4.879, -8.351, 5.5], [-3.344, -0.906, 6.175], [-3.344, -6.97, 6.175], [-3.362, -3.673, 6.168], [-3.362, -9.738, 6.168], [-1.201, -2.298, 7.194], [-1.201, -8.362, 7.194], [-1.197, -5.322, 7.227], [-1.197, -11.386, 7.227], [-3.292, -5.315, 7.456], [-3.292, -11.38, 7.456], [-1.377, -3.821, 5.686], [-1.377, -9.886, 5.686], [-5.376, -5.303, 7.699], [-5.376, -11.367, 7.699], [-5.358, -2.315, 7.8], [-5.358, -8.379, 7.8], [-3.115, -3.803, 8.934], [-3.115, -9.867, 8.934], [-3.112, -0.756, 8.939], [-3.112, -6.82, 8.939], [-1.658, -2.296, 9.224], [-1.658, -8.361, 9.224], [-5.175, -0.734, 9.216], [-5.175, -6.798, 9.216], [-0.227, -0.745, 9.477], [-0.227, -6.809, 9.477], [-0.185, -3.777, 9.523], [-0.185, -9.842, 9.523], [-5.037, -2.317, 10.647], [-5.039, -8.378, 10.644], [-4.992, -5.337, 10.726], [-4.989, -11.404, 10.73], [-0.078, -5.314, 10.947], [-0.074, -11.387, 10.949], [-3.584, -3.783, 11.046], [-3.589, -9.849, 11.044], [-2.168, -5.324, 11.233], [-2.163, -11.382, 11.237], [-2.128, -2.281, 11.276], [-2.138, -8.342, 11.269], [-7.028, -3.757, 12.388], [-7.022, -9.834, 12.384], [-6.943, -0.714, 12.463], [-6.976, -6.787, 12.44], [-2.009, -0.741, 12.721], [-2.022, -6.803, 12.75], [-5.534, -2.274, 12.653], [-5.552, -8.342, 12.649], [-4.098, -0.699, 12.931], [-4.108, -6.78, 12.917], [-4.005, -3.687, 13.121], [-4.041, -9.773, 13.112], [-1.809, -2.336, 14.082], [-1.86, -8.482, 14.053], [-1.924, -5.241, 14.136], [-1.909, -11.324, 14.135], [-0.426, -3.848, 14.69], [-0.426, -9.904, 14.678], [-3.917, -5.351, 14.475], [-3.909, -11.444, 14.535], [-5.933, -5.37, 14.523], [-5.934, -11.386, 14.505], [-6.01, -2.364, 14.629], [-6.115, -8.295, 14.608], [-5.9, -6.795, 16.656], [-10.517, -5.84, 16.361], [-7.892, -5.107, 16.524], [-6.361, -9.673, 16.665], [-3.845, -8.431, 16.142], [-8.404, -7.469, 16.38], [-7.307, -12.38, 16.374], [-4.166, -10.976, 16.472], [-8.837, -10.037, 16.462], [-7.814, -14.792, 16.552], [-5.055, -13.398, 16.638], [-9.63, -12.95, 16.255], [-5.552, -16.166, 16.714], [-10.35, -15.341, 16.109], [-7.466, -6.448, 18.521], [-4.898, -5.573, 18.502], [-9.499, -4.649, 18.362], [-7.925, -8.978, 18.472], [-5.391, -8.275, 18.462], [-9.964, -7.292, 18.375], [-8.474, -11.6, 18.411], [-5.907, -11.021, 18.463], [-10.399, -9.844, 18.452], [-9.061, -14.199, 18.455], [-6.579, -13.499, 18.482], [-3.858, -12.457, 18.502], [-7.032, -16.016, 18.557], [-4.427, -15.033, 18.476], [-8.96, -6.17, 20.436], [-6.456, -5.304, 20.436], [-3.951, -4.438, 20.436], [-9.461, -8.769, 20.436], [-6.956, -7.903, 20.436], [-4.452, -7.037, 20.436], [-9.962, -11.368, 20.436], [-7.457, -10.502, 20.436], [-4.953, -9.636, 20.436], [-10.463, -13.967, 20.436], [-7.958, -13.101, 20.436], [-5.454, -12.235, 20.436], [-8.459, -15.7, 20.436], [-5.955, -14.834, 20.436], [-5.955, -6.748, 22.491], [-10.463, -5.882, 22.491], [-7.958, -5.015, 22.491], [-6.456, -9.347, 22.491], [-3.951, -8.48, 22.491], [-8.459, -7.614, 22.491], [-6.956, -11.946, 22.491], [-4.452, -11.08, 22.491], [-8.96, -10.213, 22.491], [-7.457, -14.545, 22.491], [-4.953, -13.679, 22.491], [-9.461, -12.812, 22.491], [-5.454, -16.278, 22.491], [-9.962, -15.411, 22.491]]}, "notes_on_the_results": {"warnings": ["To fit the cell, the film's area is enlarged by over 5%. The metal's surface energy is that strained film's. The comparison with measurements used unstrained ones, so it doesn't test this one.", "The work to part, the contact angle and any cap on the work of adhesion are the strained film's too. A thick film or a drop would shed the strain, and its values would need a less strained cell."]}, "run_times": ["search of a film's placings with PET-MAD (128 atoms): 88 s on 16 vCPUs (Intel Xeon).", "r²SCAN+rVV10 relaxation of a slab, 5 runs (56 to 128 atoms): 56 to 354 s each on 16 vCPUs (AMD EPYC).", "r²SCAN+rVV10 relaxation of a metal's crystal and slab, 2 runs (8 atoms): 33 to 47 s each on 16 vCPUs (AMD EPYC, Intel Xeon)."]}